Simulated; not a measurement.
{"formula": "Ba4Sr4Cu5Co3O24", "space_group": "P1", "property": "relaxed structure and formation energy", "method": {"name": "r²SCAN+U (U = 2.3 eV on Co)", "program": "dft", "known_error": "On oxides and halides with a U in our tests, it missed measured formation enthalpies by 0.03 eV per atom and volumes by 1% on average. Its competing phases and elements may have used any of our builds. Put on one zero, their energies agreed within 0.13 meV per atom in nine of ten, but about one magnetic run in fifty ended in another state."}, "notes": ["A learned potential took the relaxation's first steps, and DFT finished it. No distortion of lower symmetry was looked for, except any that an order of spins or orbitals brings, so the crystal may be unstable against one.", "The hull is built from a list of measured and predicted phases of these elements, in the same method. Most of those were relaxed by a learned potential and then loosely by DFT, which in a few left the potential's cell as it was.", "The energies of the metals with a U, and of O₂, F₂ and Cl₂, each have a shift that is fitted to measured formation enthalpies.", "The states at the Fermi level are averaged over about 0.1 eV.", "A label such as Ba1 counts that element's sites, in the structure's order.", "r²SCAN+U can choose the wrong magnetic order, or give one to a crystal that really has none."], "caution": "Some of these results are doubtful; see the notes after them.", "structure": {"cell": {"a": 7.806, "b": 7.789, "c": 7.782, "alpha": 90.1, "beta": 90.02, "gamma": 90.05}, "sites": [["Ba", "1a", 0, 0, 0], ["Ba", "1a", 0.0009, 0.4961, 0.4966], ["Ba", "1a", 0.5078, 0.4954, 0.4961], ["Ba", "1a", 0.5067, 0.496, 1.0001], ["Sr", "1a", 0.5093, 0.0009, 0.4955], ["Sr", "1a", 0.51, 0.0014, 0.0018], ["Sr", "1a", 0.9963, 0.0019, 0.4949], ["Sr", "1a", 0.9978, 0.4942, 0.0019], ["Cu", "1a", 0.2535, 0.2477, 0.2482], ["Cu", "1a", 0.7536, 0.247, 0.2482], ["Cu", "1a", 0.7535, 0.2466, 0.7484], ["Cu", "1a", 0.7537, 0.7492, 0.2483], ["Cu", "1a", 0.754, 0.7488, 0.7486], ["Co", "1a", 0.2532, 0.2459, 0.7483], ["Co", "1a", 0.2536, 0.7523, 0.2484], ["Co", "1a", 0.2538, 0.752, 0.7481], ["O", "1a", 0.0044, 0.2461, 0.249], ["O", "1a", 0.0027, 0.2463, 0.7478], ["O", "1a", 0.0038, 0.7501, 0.2483], ["O", "1a", 0.0245, 0.7481, 0.7487], ["O", "1a", 0.2502, 0.5003, 0.2444], ["O", "1a", 0.2528, 0.482, 0.7502], ["O", "1a", 0.2537, 0.2402, 0.503], ["O", "1a", 0.2536, 0.2464, 0.9933], ["O", "1a", 0.2544, 0.7507, 0.0112], ["O", "1a", 0.2536, 0.7544, 0.4857], ["O", "1a", 0.2537, 0.0108, 0.7463], ["O", "1a", 0.2559, 0.9978, 0.2514], ["O", "1a", 0.4832, 0.7563, 0.748], ["O", "1a", 0.5044, 0.2381, 0.7486], ["O", "1a", 0.5035, 0.7567, 0.2491], ["O", "1a", 0.5026, 0.2366, 0.2482], ["O", "1a", 0.7496, 0.9954, 0.7435], ["O", "1a", 0.7495, 0.9983, 0.2525], ["O", "1a", 0.7532, 0.2376, 0.498], ["O", "1a", 0.7529, 0.2452, 0.9986], ["O", "1a", 0.7519, 0.752, 0.9959], ["O", "1a", 0.754, 0.7597, 0.501], ["O", "1a", 0.759, 0.4982, 0.2431], ["O", "1a", 0.7594, 0.5002, 0.7538]], "relaxed_in": "r²SCAN+U (U = 2.3 eV on Co)", "before_relaxation": {"source": "a calculated one from the Materials Project", "space_group": "P1", "cell": {"a": 7.904, "b": 7.923, "c": 7.925, "alpha": 90.11, "beta": 90.01, "gamma": 90.04}, "sites": [["Ba", "1a", 0, 0, 0], ["Ba", "1a", 0.0006, 0.4971, 0.4977], ["Ba", "1a", 0.5044, 0.497, 0.4977], ["Ba", "1a", 0.5039, 0.4972, 0.9996], ["Sr", "1a", 0.506, 0.0004, 0.4969], ["Sr", "1a", 0.506, 0.0007, 0.0009], ["Sr", "1a", 0.9977, 0.0007, 0.4969], ["Sr", "1a", 0.9982, 0.4966, 0.0003], ["Cu", "1a", 0.2521, 0.2482, 0.2486], ["Cu", "1a", 0.7522, 0.2483, 0.2487], ["Cu", "1a", 0.7523, 0.2477, 0.7488], ["Cu", "1a", 0.7523, 0.7494, 0.2487], ["Cu", "1a", 0.7524, 0.7492, 0.7488], ["Co", "1a", 0.252, 0.2463, 0.749], ["Co", "1a", 0.252, 0.7514, 0.2486], ["Co", "1a", 0.2521, 0.7517, 0.7486], ["O", "1a", 0.0036, 0.2468, 0.2491], ["O", "1a", 0.0083, 0.2469, 0.7486], ["O", "1a", 0.0083, 0.7506, 0.249], ["O", "1a", 0.0208, 0.7496, 0.7486], ["O", "1a", 0.2487, 0.5018, 0.2451], ["O", "1a", 0.25, 0.4883, 0.7516], ["O", "1a", 0.252, 0.2404, 0.5009], ["O", "1a", 0.2523, 0.2472, 0.9963], ["O", "1a", 0.2524, 0.7505, 0.0082], ["O", "1a", 0.252, 0.7558, 0.4896], ["O", "1a", 0.2536, 0.0071, 0.7462], ["O", "1a", 0.2552, 0.9973, 0.252], ["O", "1a", 0.4836, 0.7566, 0.7488], ["O", "1a", 0.496, 0.2404, 0.7488], ["O", "1a", 0.496, 0.7567, 0.2488], ["O", "1a", 0.5006, 0.2367, 0.2485], ["O", "1a", 0.7471, 0.9974, 0.7437], ["O", "1a", 0.7472, 0.9977, 0.2535], ["O", "1a", 0.7521, 0.2365, 0.4996], ["O", "1a", 0.7517, 0.2464, 0.9978], ["O", "1a", 0.7517, 0.7508, 0.9977], ["O", "1a", 0.7522, 0.7612, 0.4999], ["O", "1a", 0.7575, 0.4997, 0.2434], ["O", "1a", 0.7577, 0.4996, 0.7543]]}}, "values": {"formation_energy_eV_per_atom": -1.665, "energy_above_hull_meV_per_atom": 158, "band_gap_eV": 0.0, "states_at_fermi_level_per_eV_per_atom": 0.46, "unenhanced_sommerfeld_coefficient_mJ_per_K2_per_mol_of_atoms": 1.09, "density_g_per_cm3": 6.24, "volume_Å3_per_atom": 11.83, "magnetic_order": "antiferromagnetic", "kind_of_order_is_decided_in_this_method": true, "net_moment_μB_per_formula_unit": 0.0, "dimensions_of_bonding": 3, "is_polar": true, "nearest_neighbours_Å": {"Co–O": 1.79, "Cu–O": 1.92, "Sr–O": 2.64, "Ba–O": 2.72}, "neighbours": {"Ba1, Ba2 and Ba4": "12 O at 2.72 to 2.83 Å [BaO₁₂ cuboctahedron]", "Ba3": "12 O at 2.78 to 2.83 Å [BaO₁₂ cuboctahedron]", "Sr1, Sr2 and Sr3": "12 O at 2.64 to 2.82 Å [SrO₁₂ cuboctahedron]", "Sr4": "12 O at 2.65 to 2.83 Å [SrO₁₂ cuboctahedron]", "Cu1, Cu2, Cu3 and Cu4": "6 O at 1.94 to 1.98 Å [CuO₆ octahedron, angles 87 to 94°]", "Cu5": "6 O at 1.92 to 2.12 Å [CuO₆ octahedron, uneven bonds, angles 86 to 94°]", "Co1 and Co2": "6 O at 1.83 to 1.96 Å [CoO₆ octahedron]", "Co3": "6 O (2 at 1.79 and 4 at 2.02 to 2.10 Å, the nearest two 180° apart) [CoO₆ octahedron, uneven bonds]", "O1, O16, O19, O20, O21 and O22": "2 Cu at 1.92 to 1.97 Å (175 to 179° apart), 2 Sr at 2.64 to 2.78 Å and 2 Ba at 2.72 to 2.82 Å", "O2, O3, O4, O7, O8, O13, O14 and O15": "1 Cu at 1.95 to 2.12 Å, 1 Co at 1.79 to 1.96 Å (Cu–O–Co 176 to 180°), 2 Sr at 2.70 to 2.81 Å and 2 Ba at 2.74 to 2.83 Å", "O5": "1 Co at 1.96 Å, 1 Cu at 1.97 Å (Co–O–Cu 178°), 1 Sr at 2.73 Å and 3 Ba (2 at 2.76 and 1 at 2.81 Å)", "O6": "2 Co at 1.84 and 2.10 Å (179° apart), 3 Ba (1 at 2.78, 1 at 2.79 and 1 at 2.81 Å) and 1 Sr at 2.79 Å", "O9 and O10": "2 Co at 1.85 to 2.05 Å (179° apart), 2 Ba at 2.78 to 2.83 Å and 2 Sr at 2.77 to 2.83 Å", "O11": "2 Co at 1.83 and 2.02 Å (179° apart), 3 Sr (1 at 2.79, 1 at 2.80 and 1 at 2.82 Å) and 1 Ba at 2.80 Å", "O12": "1 Co at 1.91 Å, 1 Cu at 1.95 Å (Co–O–Cu 178°), 3 Sr (1 at 2.74, 1 at 2.77 and 1 at 2.78 Å) and 1 Ba at 2.80 Å", "O17 and O18": "2 Cu at 1.92 to 1.96 Å (177° apart), 3 Sr at 2.66 to 2.75 Å and 1 Ba at 2.77 to 2.79 Å", "O23 and O24": "2 Cu at 1.94 to 1.98 Å (176 to 177° apart), 1 Sr at 2.65 to 2.68 Å and 3 Ba at 2.73 to 2.81 Å"}, "shortest_distances_of_other_pairs_Å": {"Sr–Cu": 3.31, "Ba–Cu": 3.34, "Ba–Co": 3.38, "Sr–Co": 3.38, "Sr–Sr": 3.8, "Ba–Sr": 3.83, "Co–Co": 3.85, "Ba–Ba": 3.85, "Cu–Co": 3.86, "Cu–Cu": 3.88}, "lowest_mixture_of_other_formulas": [{"formula": "SrCu2O4", "space_group": "I4_1/a", "share_of_atoms": 0.438, "formation_energy_eV_per_atom": -1.552, "structure_is_by_analogy": true}, {"formula": "BaCoO3", "space_group": "P6_3/mmc", "share_of_atoms": 0.375, "formation_energy_eV_per_atom": -1.956, "structure_is_from": "the Materials Project"}, {"formula": "SrO2", "space_group": "C2/c", "share_of_atoms": 0.113, "formation_energy_eV_per_atom": -2.196, "structure_is_from": "OQMD"}, {"formula": "BaO2", "space_group": "I4/mmm", "share_of_atoms": 0.075, "formation_energy_eV_per_atom": -2.186, "structure_is_from": "the Materials Project"}], "energy_above_that_mixture_meV_per_atom": 158}, "notes_on_the_results": {"notes": ["Through its 12 O, Ba1 shares faces with 6 Sr, 5 Cu and 3 Co, and corners with 8 Ba and 4 Sr. Through their 12 O, Ba2 and Ba4 each share faces with 2 Ba, 4 Sr, 5 Cu and 3 Co, and corners with 8 Ba and 4 Sr. Through its 12 O, Ba3 shares faces with 4 Ba, 2 Sr, 5 Cu and 3 Co, and corners with 12 Sr. Through its 12 O, Sr1 shares faces with 2 Ba, 4 Sr, 5 Cu and 3 Co, and corners with 12 Ba. Through their 12 O, Sr2 and Sr3 each share faces with 4 Ba, 2 Sr, 5 Cu and 3 Co, and corners with 4 Ba and 8 Sr. Through its 12 O, Sr4 shares faces with 6 Ba, 5 Cu and 3 Co, and corners with 4 Ba and 8 Sr. Through its 6 O, Cu1 shares faces with 4 Ba and 4 Sr, and corners with 2 Cu (Cu–O–Cu 175 to 179°) and 4 Co. Through its 6 O, Cu2 shares faces with 4 Ba and 4 Sr, and corners with 6 Cu (Cu–O–Cu 175 to 179°). Through their 6 O, Cu3 to Cu5 each share faces with 4 Ba and 4 Sr, and corners with 4 Cu (Cu–O–Cu 175 to 179°) and 2 Co. Through their 6 O, Co1 and Co2 each share faces with 4 Ba and 4 Sr, and corners with 4 Cu and 2 Co (Co–O–Co 179°). Through its 6 O, Co3 shares faces with 4 Ba and 4 Sr, and corners with 2 Cu and 4 Co (Co–O–Co 179°).", "The formation energy is relative to bcc Ba, fcc Sr (ferromagnetic in r²SCAN, unlike the real metal; the moments lower that metal by about 8 meV per Sr atom), fcc Cu, Co's fitted energy and O₂'s fitted energy.", "The SrO₂ in the mixture lies 9 meV per atom below a measured form, which is in space group I4/mmm (COD 1010114).", "No other structure of this formula was found to lie lower.", "Occupations of the d shells' natural orbitals, out of 1 for each spin, with U = 2.3 eV on Co: Co1, majority 1.00 × 3, 0.91, 0.84 and minority 0.53, 0.48, 0.45, 0.39, 0.33; Co2, majority 1.00 × 3, 0.91, 0.86 and minority 0.53, 0.47, 0.44, 0.36, 0.33; Co3, majority 1.00 × 3, 0.95, 0.83 and minority 0.98, 0.44, 0.32, 0.30, 0.18.", "The electrons with a U may settle in several states, and this is the lowest that a search found in this cell.", "The crystal comes out as a metal with its U, which suits insulators: a U favours moments, and an order of charges or orbitals that would open a gap can be missed."]}, "run_times": {"relaxation_and_ground_state": ["The learned potential PET-OMat, first guess at the structure, which DFT may not use (40 atoms): 15 s on 4 vCPUs (AMD EPYC).", "r²SCAN+U single point, 63 runs: from 46 s (40 atoms, 16 k-points, spin-polarised) to 18 min (80 atoms, 100 k-points, spin-polarised) on 16 vCPUs (Intel Xeon), summing to 3.6 h.", "r²SCAN+U search for the lowest filling of the orbitals, 2 runs (spin-polarised, light settings): 2.2 min (80 atoms, 4 k-points) and 4.1 min (40 atoms, 8 k-points) on 16 vCPUs (Intel Xeon).", "r²SCAN+U relaxation (40 atoms, 90 k-points, spin-polarised, 6 steps): 8.4 min on 16 vCPUs (Intel Xeon).", "r²SCAN+U single point, 2 runs (spin-polarised, light settings): 4.8 min (40 atoms, 54 k-points) and 11 min (80 atoms, 30 k-points) on 16 vCPUs (Intel Xeon).", "r²SCAN+U single point with band energies (80 atoms, 100 k-points, bands at 142 k-points, spin-polarised): 30 min on 16 vCPUs (Intel Xeon).", "Together these used 74 vCPU-hours."]}}